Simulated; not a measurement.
{"formula": "La8Rh5Ir", "space_group": "I-4", "property": "electric field gradients and quadrupole couplings", "method": {"name": "r²SCAN", "program": "dft", "known_error": "These runs use's own PAW data, which differ from the ground state's."}, "notes": ["The gradients are for atoms at rest. Vzz is the tensor's principal value of largest size. A coupling is the size of eQVzz/h, for the isotope's tabulated quadrupole moment Q (Stone, IAEA, INDC(NDS)-0833, 2021). A site's number counts its element's sites in the structure's order.", "Spin–orbit coupling is left out, which can move the gradients at and beside Ir. In our tests it moved some heavy elements' by next to nothing, and Bi's in Bi₂Se₃ by over half."], "caution": "Some of these results are doubtful; see the notes after them.", "values": {"sites": {"La1": {"Vzz_1e21_V_per_m2": -5.13, "asymmetry": 0.21, "isotope": "139La", "quadrupole_coupling_size_MHz": 25.6, "highest_NQR_line_MHz": 5.46}, "La2": {"Vzz_1e21_V_per_m2": -4.45, "asymmetry": 0.22, "isotope": "139La", "quadrupole_coupling_size_MHz": 22.2, "highest_NQR_line_MHz": 4.73}, "Rh1": {"Vzz_1e21_V_per_m2": -12.0, "asymmetry": 0.0}, "Rh2": {"Vzz_1e21_V_per_m2": -11.9, "asymmetry": 0.01}, "Ir": {"Vzz_1e21_V_per_m2": -29.9, "asymmetry": 0.0, "Vzz_axis": "along c", "isotope": "191Ir", "quadrupole_coupling_size_MHz": 590, "highest_NQR_line_MHz": 295}}}, "structure": {"cell": {"a": 8.995, "c": 8.991}, "sites": [["La", "8g", 0.0516, 0.3043, 0.9305], ["La", "8g", 0.0544, 0.197, 0.3225], ["Rh", "2a", 0, 0, 0], ["Rh", "8g", 0.1238, 0.2502, 0.6274], ["Ir", "2c", 0, 0.5, 0.25]], "relaxed_in": "r²SCAN", "starting_structure": "a calculated one from the Alexandria database"}, "ground_state": {"method": "r²SCAN", "program": "dft", "energy_above_hull_meV_per_atom": 5, "magnetic_order": "none"}, "notes_on_the_results": {"notes": ["By Löwdin's projections in the DFT code, Ir's d orbitals hold 8.15 electrons, and dxy + dx²−y² − (dxz + dyz)/2 − dz² is −0.06, with z along the axis of Vzz. These counts move charge from anions to cations, so they compare only between sites with like neighbours, and to about 0.03 electron. A positive imbalance makes Vzz more positive, but uneven p orbitals, which aren't counted, often outweigh it.", "The gradient at Ir is less sure than the known error says.", "At La1, La2, Rh1 and Rh2, a coarser mesh of k-points may change the gradient by up to a quarter, or by 0.04 × 10²¹ V/m² where it is small."]}, "run_times": {"this_property": ["r²SCAN single point with electric field gradients (14 atoms, 500 k-points): 2.5 min on 4 vCPUs (Intel Xeon).", "r²SCAN single point with electric field gradients on a coarser k-mesh as a check (14 atoms, 256 k-points): 79 s on 4 vCPUs (Intel Xeon).", "r²SCAN single point (14 atoms, 256 k-points): 28 s on 16 vCPUs (AMD EPYC).", "Together these used 23 vCPU-minutes."]}}